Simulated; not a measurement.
{"formula": "Ag8SiS6", "space_group": "Pna2_1", "property": "the gap and the moments in a hybrid functional", "method": {"name": "a hybrid functional, starting from the crystal as relaxed in r²SCAN", "program": "dft", "settings": {"hybrid": "PBE0"}, "run_in": "PBE0", "as_run": ["The DFT code calculated the crystal as relaxed in r²SCAN, with no atom moved, in PBE0, which has 25% exact exchange at every range, with the rest of exchange and correlation from PBE."], "in_general": "Bands and any moments are made self-consistent in the hybrid from the ground state's magnetic order, with atoms held and without spin–orbit coupling. The less a crystal screens, the more exact exchange it needs. In our tests against 125 nonmagnetic solids' measured gaps, HSE06 was mostly nearer where PBE0 gave under 5 eV, which averaged 0.5 too wide. PBE0 was nearer above. Beyond 6.5 eV both fell short. The DFT code gives the levels and the moments, and our own scripts find the band edges among them."}, "notes": ["The DFT code calculated the crystal as relaxed in r²SCAN, with no atom moved, in PBE0, which has 25% exact exchange at every range, with the rest of exchange and correlation from PBE."], "values": {"band_gap_by_PBE0_in_eV": 2.34}, "structure": {"cell": {"a": 15.084, "b": 7.463, "c": 10.571}, "sites": [["Ag", "4a", 0.0125, 0.0155, 0], ["Ag", "4a", 0.0611, 0.2333, 0.2249], ["Ag", "4a", 0.0684, 0.5717, 0.9063], ["Ag", "4a", 0.0888, 0.607, 0.5813], ["Ag", "4a", 0.1325, 0.2682, 0.7569], ["Ag", "4a", 0.2243, 1.0028, 0.9708], ["Ag", "4a", 0.2308, 0.8765, 0.5767], ["Ag", "4a", 0.2404, 0.6299, 0.7915], ["Si", "4a", 0.1233, 0.732, 0.2378], ["S", "4a", 0.0075, 0.7275, 0.1214], ["S", "4a", 0.1137, 0.8259, 0.7559], ["S", "4a", 0.1214, 0.502, 0.3589], ["S", "4a", 0.1204, 0.269, -0.0058], ["S", "4a", 0.1275, 0.9642, 0.3579], ["S", "4a", 0.236, 0.728, 0.1166]], "relaxed_in": "r²SCAN", "starting_structure": "a measured one from the Crystallography Open Database"}, "notes_on_the_results": {"notes": ["Band gap (PBE0): 2.34 eV, direct, at Γ. r²SCAN's own gap is 1.08 eV, and direct."]}, "run_times": {"this_calculation": ["PBE0 single point with band energies (60 atoms, 4 k-points, bands at 1 k-point): 2.4 min on 32 vCPUs (Intel Xeon)."]}}